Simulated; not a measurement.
{"formula": "CsAcSnS4", "space_group": "P2_1/m", "property": "orbital make-up of the electronic states", "method": {"name": "r²SCAN+rVV10, with Löwdin's projections of the states", "program": "our DFT code", "known_error": "In our tests on 61 crystals, our DFT code and VASP agreed within 0.05 eV on a centre and 1 point on a share nine times in ten, but another choice of orbitals often changes a share by 10 to 60% of itself, and typically moves a centre by 0.1 eV, or by 0.3 for an early metal's d and 0.7 for a metal's p."}, "notes": ["Our DFT code projects the states on free atoms' orbitals, made orthogonal by Löwdin's method, and our own script averages over energy, so counts and shares are approximate.", "A shell's centre is the mean energy of the middle 80% of its filled states, over all its element's atoms, and its marks are the means around their 10% and 90% points. Its count includes its share of the bonds, so a formally empty shell has one too.", "Energies are from the valence-band top, and states are counted down to −12 eV, or −17 for Cs 5p, Ac 6d, Sn 5s, Sn 5p and S 3p. A shell may have gaps between its marks, so its centre is a mean and needn't be a level. Weight in a distant band can pull a mark far out, and the centre too.", "The shares of the highest filled and the lowest empty state are means over any states that are degenerate with them. Those within 0.3 eV can differ, since a flatter band nearby can outweigh that state.", "The rest of the states lies in shells that aren't named, such as most elements' outer s, or in no orbital, as between the atoms. Most metals' empty p shells aren't projected on, so their neighbours' counts and shares take in part of that weight.", "The empty d shell of Cs isn't projected on, so the other atoms' shares take in part of that weight.", "The d shell of Ac is wide enough to take in part of the neighbours' states, so its weight in the filled states can be too high.", "The f shell of Ac is empty in the free atom, so its count is mixed in from other states, and its weight in the filled states depends much on the projection.", "These states are calculated without spin–orbit coupling, which would split Cs 5p and Sn 5p.", "The remaining notes are on the crystal's structure and ground state.", "The gap in r²SCAN+rVV10 is typically 20 to 30% too narrow, by our tests."], "structure": {"cell": {"a": 7.047, "b": 6.95, "c": 9.47, "beta": 108}, "sites": [["Cs", "2e", 0.2355, 0.25, 0.4381], ["Ac", "2e", 0.2654, 0.25, 0.9456], ["Sn", "2e", 0.7161, 0.25, 0.8199], ["S", "2e", 0.917, 0.25, 0.6614], ["S", "2e", 0.9218, 0.25, 0.0747], ["S", "4f", 0.488, 0.5129, 0.7888]], "relaxed_in": "r²SCAN+rVV10", "starting_structure": "a calculated one from the Alexandria database"}, "values": {"filled_shells": {"Cs 5p": {"electrons_per_atom": 6.0, "centre_eV": -7.48, "lower_mark_eV": -7.6, "upper_mark_eV": -7.3}, "Ac 6d": {"electrons_per_atom": 1.7, "centre_eV": null, "lower_mark_eV": null, "upper_mark_eV": -1.0}, "Ac 5f": {"electrons_per_atom": 0.5, "centre_eV": -2.86, "lower_mark_eV": -11.0, "upper_mark_eV": -0.6}, "Sn 5s": {"electrons_per_atom": 1.1, "centre_eV": -8.1, "lower_mark_eV": -13.0, "upper_mark_eV": -5.9}, "Sn 5p": {"electrons_per_atom": 2.0, "centre_eV": null, "lower_mark_eV": null, "upper_mark_eV": -2.4}, "S 3p": {"electrons_per_atom": 4.7, "centre_eV": -1.62, "lower_mark_eV": -3.9, "upper_mark_eV": -0.6}}, "shares_within_0.3_eV_of_the_valence_band_top_percent": {"S 3p": 94, "Ac 5f": 2, "Ac 6d": 1, "the rest": 3}, "shares_within_0.3_eV_of_the_conduction_band_bottom_percent": {"S 3p": 31, "Sn 5s": 30, "Ac 6d": 22, "Sn 5p": 1, "Ac 5f": 1, "the rest": 14}, "shares_of_the_highest_filled_state_percent": {"S 3p": 95, "Ac 6d": 2, "the rest": 2}, "shares_of_the_lowest_empty_state_percent": {"Ac 6d": 34, "Sn 5s": 27, "S 3p": 26, "Sn 5p": 2, "Ac 5f": 1, "the rest": 11}}, "ground_state": {"method": "r²SCAN+rVV10", "program": "our DFT code", "energy_above_hull_meV_per_atom": 5, "magnetic_order": "none"}, "notes_on_the_results": {"notes": ["Part of Ac 6d lies far down, among the s bands, which pull its lower mark down to −11.8 eV, and can pull its centre too, which comes out at −3.62 eV, so neither is given as a value.", "Part of Sn 5p lies far down, among the s bands, which pull its lower mark down to −12.0 eV, and can pull its centre too, which comes out at −5.43 eV, so neither is given as a value.", "The highest energy at which Cs 5p holds most of the states is −7.36 eV, and the next band begins 1.10 eV above that."]}, "run_times": {"this_property": ["Our DFT code, r²SCAN+rVV10 single point with density of states (14 atoms, 48 k-points, 432-point k-mesh for the density of states): 42 s on 16 vCPUs (AMD EPYC)."]}}